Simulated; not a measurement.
{"material": "amorphous SiO₂/largely crystalline HfO₂ with an oxide layer of Te", "family": "dipole layers between amorphous silica and largely crystalline hafnia", "design": {"dopant": "Te", "codopant": null, "share": 50}, "added_cations_1e14_per_cm2": {"Te": 7.26}, "method": "Learned potentials made this structure. NEP89 quenched the two films, and PET-MAD relaxed them, and then, with every mass set to 25 u, melted the middle of the stack at 5000 K, held it at 3200 K for 4.5 ps, cooled it to 1400 K in 9 ps and then to 100 K, and relaxed it. r²SCAN at 500 eV (PAW, Γ point, dipole correction) then relaxed it for up to 12 steps, towards 0.12 eV/Å. Atoms tagged 0 stayed where the potentials put them, and those tagged 2 moved as one body. The undoped stacks' and crystalline oxides' values were calculated beforehand in the DFT code, with the same PAW files. A threshold shift is the vacuum step of a blank, which is the same stack with a layer of HfO₂, less this stack's.", "check_against_measurements": "This method missed its check: for six elements, differences between mean shifts were 0.32 V off, where 0.25 was allowed and predicting no change gives 0.44. That supports a large change's direction, and not its size. The other quantities are unchecked. No measured shift was compared for Te.", "limits": "There is no silicon channel, gate metal or fixed charge, and the layer was put at the interface by hand. The potentials have no explicit long-range electrostatics. PET-MAD's energies favour large dipoles more than r²SCAN's do, so it probably exaggerates differences between layers. The slab's free faces can set its gap. The melt's height is fixed by an assumed volume for each oxide, which the added thickness mostly repeats.", "note": "This is one small glass. Its step scatters from glass to glass by 0.6 to 1.2 V, depending on the layer, so only the mean of many is a prediction. A state's shares are as the DFT code divides it among the atoms, and another division would give other shares.", "zero_of_the_shifts": "The blank only adds HfO₂ to HfO₂, which should shift nothing, yet its vacuum step lies 0.26 ± 0.05 V from that of the stack with no layer, for an unknown cause. So the zero of these shifts is unsure by about that much, and those from the blank were mostly more negative than the measured ones.", "threshold_shift_of_all_cells_V": {"mean": -0.907, "standard_error": 0.072, "cells": 128, "mean_from_the_stack_with_no_layer": -0.642}, "r2SCAN": {"vacuum_step_hafnia_less_silica_eV": -0.714, "slab_gap_eV": 3.414, "highest_filled_state_shares": {"O": 0.77, "Si": 0.0, "Hf": 0.01, "Te": 0.22}, "lowest_empty_state_shares": {"O": 0.43, "Si": 0.01, "Hf": 0.02, "Te": 0.55}, "threshold_shift_V": -0.516, "largest_force_left_eV_per_angstrom": 0.572, "dopants": {"Te": {"effective_coordination_number": 3.15, "oxygen_bond_angstrom": 1.898, "share_of_its_oxygens_on_Si": 0.27, "share_of_its_oxygens_on_Hf": 0.41}}, "Si_O_Si_bridges": 45, "oxygens_on_one_Si": 6, "O_O_bonds": 0}, "structure_from_the_learned_potentials": {"cell_angstrom": [10.5, 10.5, 30.0], "elements": "O Si O O Si Si O O O O O Si O Si O Si O O Si O O O O Si Si O Si O Si O Si O O O Si Si O O Si O O O Si O Si O Si Si Si O O O Si Si O O O Si O O O O O O O Si O O O O O O O O O Hf Hf O O O O O O O O Hf O O O O O O O Hf O O O O O O Hf Hf O O O O Hf O Hf Hf O O O Hf Hf O O O O Hf O O O Hf O Hf O O O Hf Hf Hf O Hf O Hf O Hf Hf Hf Hf O O Hf O Te O Te O O O Te O O O Te Te Te Te O O O O Te O O O O", "tags": "100000110010011000101101101111001010101110010001001100001110001000001010212211122222122112221212211112211111122111121221112122222222221111221111111111111111111111111111", "positions_angstrom": [[8.502, 9.379, 9.564], [5.124, 1.172, 6.166], [5.323, 3.706, 8.504], [8.865, 1.651, 5.869], [7.66, 2.62, 6.388], [10.136, 1.412, 6.839], [7.864, 1.18, 12.198], [3.535, 0.986, 10.152], [8.237, 4.099, 6.136], [4.528, 6.225, 8.51], [0.104, 8.355, 12.146], [8.641, 9.618, 7.996], [7.549, 8.554, 5.145], [2.572, 9.27, 14.395], [3.006, 2.686, 12.076], [0.167, 6.698, 8.53], [8.772, 8.165, 7.294], [3.753, 8.69, 8.971], [2.917, 10.116, 9.403], [9.89, 0.076, 7.718], [10.075, 4.232, 10.097], [3.499, 2.239, 15.855], [0.75, 8.021, 7.734], [9.604, 7.279, 11.477], [0.954, 9.71, 11.842], [2.434, 0.303, 8.03], [7.294, 8.679, 10.384], [8.074, 7.84, 11.527], [2.859, 2.479, 10.448], [3.288, 3.919, 9.769], [5.025, 7.752, 8.555], [9.002, 6.321, 5.326], [6.135, 1.884, 10.293], [10.246, 2.674, 7.868], [9.347, 1.599, 11.748], [6.013, 2.256, 8.701], [10.461, 0.476, 12.109], [3.163, 4.462, 7.107], [10.378, 2.767, 9.461], [1.316, 4.85, 11.946], [6.375, 9.868, 10.899], [3.552, 1.296, 5.786], [1.809, 5.321, 6.805], [2.133, 9.819, 12.94], [9.44, 5.14, 6.354], [1.423, 5.681, 8.358], [2.34, 0.419, 6.42], [10.264, 4.462, 11.703], [8.935, 7.883, 5.686], [7.305, 10.165, 7.272], [1.68, 9.658, 10.378], [9.758, 3.066, 12.401], [4.047, 4.688, 8.499], [1.264, 8.144, 6.185], [5.156, 1.198, 7.804], [0.493, 4.634, 6.084], [6.306, 7.746, 9.539], [6.378, 0.859, 11.564], [9.31, 1.759, 10.139], [9.471, 5.82, 7.832], [0.996, 1.225, 6.015], [10.416, 8.448, 5.281], [9.475, 5.808, 12.176], [2.024, 6.709, 5.938], [6.22, 2.295, 5.676], [6.49, 9.203, 6.224], [7.465, 2.416, 7.992], [5.609, 8.139, 7.079], [10.2, 7.093, 9.993], [2.268, 9.375, 5.898], [1.319, 2.279, 9.993], [5.518, 10.246, 5.489], [4.428, 5.012, 24.805], [8.762, 2.749, 18.81], [6.912, 10.261, 23.038], [8.387, 3.261, 24.425], [9.544, 6.606, 20.765], [5.49, 8.495, 21.134], [8.346, 1.648, 20.928], [1.662, 3.258, 23.039], [4.43, 8.51, 24.802], [6.91, 3.262, 23.042], [9.635, 3.27, 22.837], [4.43, 1.511, 24.802], [6.721, 10.262, 15.009], [5.798, 5.012, 23.332], [4.388, 10.263, 22.845], [3.034, 1.555, 20.874], [7.077, 1.106, 17.44], [1.663, 6.758, 23.041], [1.988, 1.506, 24.852], [9.682, 1.513, 24.791], [6.268, 7.494, 14.862], [0.549, 5.008, 23.324], [0.273, 10.378, 19.214], [7.242, 8.512, 24.853], [1.987, 5.006, 24.854], [0.384, 1.489, 21.187], [10.372, 4.826, 17.558], [5.57, 1.468, 21.184], [1.699, 1.418, 19.271], [0.552, 8.507, 23.322], [4.384, 6.763, 22.847], [5.51, 5.08, 21.197], [0.027, 8.527, 21.112], [5.461, 10.334, 19.226], [6.889, 1.392, 19.509], [3.083, 4.832, 20.42], [6.506, 8.553, 19.274], [0.553, 1.507, 23.321], [7.243, 1.51, 24.852], [7.937, 9.951, 19.725], [7.842, 7.133, 19.871], [9.549, 10.426, 20.769], [4.306, 3.185, 20.649], [1.988, 8.509, 24.853], [7.121, 8.725, 17.338], [6.912, 6.761, 23.043], [1.665, 10.258, 23.036], [1.53, 5.178, 19.001], [8.39, 4.811, 20.643], [1.094, 8.51, 17.342], [9.681, 5.013, 24.798], [9.727, 3.232, 20.694], [9.683, 8.51, 24.793], [8.388, 6.759, 24.426], [4.383, 3.266, 22.847], [9.635, 6.762, 22.837], [7.241, 5.011, 24.855], [3.133, 3.257, 24.431], [8.389, 10.259, 24.423], [5.8, 1.51, 23.331], [9.638, 10.262, 22.837], [3.135, 10.257, 24.428], [0.865, 3.282, 19.47], [6.774, 5.246, 19.534], [2.6, 4.73, 17.282], [4.026, 6.748, 20.659], [3.134, 6.757, 24.431], [5.801, 8.511, 23.33], [4.085, 10.239, 20.718], [5.979, 3.301, 19.376], [0.346, 5.044, 21.2], [1.492, 8.558, 19.373], [1.739, 3.782, 14.453], [7.946, 10.178, 16.512], [2.265, 10.355, 15.551], [2.806, 4.373, 13.078], [4.576, 4.839, 15.051], [5.164, 6.194, 12.628], [2.786, 10.165, 19.103], [8.929, 3.739, 17.192], [7.532, 4.944, 17.631], [2.711, 6.913, 19.089], [9.569, 8.696, 15.339], [6.039, 5.701, 14.158], [0.347, 7.521, 15.955], [1.666, 1.699, 15.479], [5.884, 9.141, 13.694], [0.231, 6.781, 19.214], [1.1, 1.771, 17.235], [5.41, 0.614, 12.826], [5.407, 6.744, 19.109], [4.092, 3.629, 17.076], [3.498, 2.614, 18.672], [4.169, 9.04, 14.448], [1.808, 7.868, 14.69], [2.908, 8.502, 21.0]]}, "structure_after_r2SCAN": {"cell_angstrom": [10.5, 10.5, 30.0], "elements": "O Si O O Si Si O O O O O Si O Si O Si O O Si O O O O Si Si O Si O Si O Si O O O Si Si O O Si O O O Si O Si O Si Si Si O O O Si Si O O O Si O O O O O O O Si O O O O O O O O O Hf Hf O O O O O O O O Hf O O O O O O O Hf O O O O O O Hf Hf O O O O Hf O Hf Hf O O O Hf Hf O O O O Hf O O O Hf O Hf O O O Hf Hf Hf O Hf O Hf O Hf Hf Hf Hf O O Hf O Te O Te O O O Te O O O Te Te Te Te O O O O Te O O O O", "tags": "100000110010011000101101101111001010101110010001001100001110001000001010212211122222122112221212211112211111122111121221112122222222221111221111111111111111111111111111", "positions_angstrom": [[8.428, 9.446, 9.568], [5.124, 1.172, 6.166], [5.323, 3.706, 8.504], [8.865, 1.651, 5.869], [7.66, 2.62, 6.388], [10.136, 1.412, 6.839], [7.912, 1.409, 12.27], [3.606, 0.948, 10.096], [8.237, 4.099, 6.136], [4.528, 6.225, 8.51], [0.18, 8.366, 12.187], [8.641, 9.618, 7.996], [7.549, 8.554, 5.145], [2.255, 10.178, 14.648], [2.96, 2.575, 11.974], [0.167, 6.698, 8.53], [8.772, 8.165, 7.294], [3.753, 8.69, 8.971], [2.923, 10.095, 9.397], [9.89, 0.076, 7.718], [10.243, 4.266, 10.088], [3.172, 2.922, 16.457], [0.75, 8.021, 7.734], [9.678, 7.305, 11.491], [0.988, 9.755, 11.893], [2.434, 0.303, 8.03], [7.286, 8.749, 10.488], [8.134, 7.812, 11.503], [2.877, 2.409, 10.359], [3.29, 3.896, 9.752], [5.025, 7.752, 8.555], [9.002, 6.321, 5.326], [6.178, 1.87, 10.276], [10.246, 2.674, 7.868], [9.41, 1.685, 11.766], [6.013, 2.256, 8.701], [10.403, 0.454, 12.06], [3.163, 4.462, 7.107], [10.42, 2.782, 9.451], [1.524, 4.955, 11.888], [6.489, 9.916, 11.237], [3.552, 1.296, 5.786], [1.809, 5.321, 6.805], [2.104, 10.034, 13.025], [9.44, 5.14, 6.354], [1.423, 5.681, 8.358], [2.34, 0.419, 6.42], [10.458, 4.511, 11.689], [8.935, 7.883, 5.686], [7.305, 10.165, 7.272], [1.737, 9.662, 10.441], [9.985, 3.11, 12.389], [4.047, 4.688, 8.499], [1.264, 8.144, 6.185], [5.156, 1.198, 7.804], [0.493, 4.634, 6.084], [6.232, 7.882, 9.625], [6.445, 1.0, 11.655], [9.316, 1.85, 10.158], [9.471, 5.82, 7.832], [0.996, 1.225, 6.015], [10.416, 8.448, 5.281], [9.643, 5.827, 12.178], [2.024, 6.709, 5.938], [6.22, 2.295, 5.676], [6.49, 9.203, 6.224], [7.465, 2.416, 7.992], [5.609, 8.139, 7.079], [10.23, 7.14, 9.984], [2.268, 9.375, 5.898], [1.357, 2.195, 9.878], [5.518, 10.246, 5.489], [4.233, 5.55, 25.364], [8.513, 3.32, 19.359], [6.717, 10.799, 23.597], [8.192, 3.799, 24.983], [9.348, 7.173, 21.311], [5.319, 9.039, 21.674], [8.154, 2.178, 21.468], [1.467, 3.796, 23.598], [4.235, 9.048, 25.361], [6.714, 3.8, 23.601], [9.44, 3.808, 23.396], [4.235, 2.049, 25.361], [6.544, 10.86, 15.392], [5.602, 5.55, 23.891], [4.193, 10.801, 23.404], [2.863, 2.095, 21.47], [6.968, 1.618, 17.942], [1.468, 7.296, 23.6], [1.793, 2.044, 25.411], [9.487, 2.051, 25.35], [5.445, 8.284, 15.474], [0.354, 5.546, 23.883], [0.092, 10.885, 19.814], [7.047, 9.05, 25.412], [1.792, 5.544, 25.413], [0.182, 2.027, 21.753], [10.101, 5.352, 18.118], [5.402, 1.998, 21.735], [1.514, 1.946, 19.86], [0.357, 9.045, 23.88], [4.189, 7.301, 23.405], [5.322, 5.624, 21.757], [-0.16, 9.054, 21.692], [5.283, 10.882, 19.761], [6.707, 1.923, 20.051], [2.89, 5.366, 21.001], [6.314, 9.096, 19.798], [0.358, 2.045, 23.88], [7.048, 2.048, 25.411], [7.743, 10.477, 20.28], [7.644, 7.675, 20.414], [9.352, 10.951, 21.332], [4.115, 3.715, 21.209], [1.793, 9.047, 25.411], [6.857, 9.308, 17.83], [6.716, 7.299, 23.601], [1.47, 10.797, 23.595], [1.287, 5.727, 19.631], [8.207, 5.363, 21.196], [1.083, 9.181, 17.899], [9.486, 5.551, 25.357], [9.514, 3.763, 21.245], [9.488, 9.048, 25.352], [8.193, 7.297, 24.984], [4.188, 3.804, 23.406], [9.44, 7.3, 23.396], [7.046, 5.549, 25.414], [2.938, 3.795, 24.99], [8.194, 10.798, 24.981], [5.605, 2.048, 23.89], [9.443, 10.8, 23.396], [2.94, 10.795, 24.987], [0.631, 3.804, 20.016], [6.579, 5.793, 20.111], [2.27, 5.228, 17.869], [3.845, 7.285, 21.22], [2.939, 7.295, 24.99], [5.606, 9.05, 23.889], [3.924, 10.785, 21.283], [5.793, 3.832, 19.941], [0.162, 5.608, 21.719], [1.332, 9.111, 19.953], [1.849, 3.657, 14.224], [7.716, 10.686, 16.962], [1.48, 11.449, 15.308], [2.964, 4.242, 12.919], [4.093, 5.57, 15.907], [4.591, 6.61, 13.334], [2.621, 10.713, 19.703], [8.647, 4.3, 17.741], [7.268, 5.499, 18.176], [2.504, 7.427, 19.677], [9.408, 9.056, 16.083], [5.465, 6.43, 14.936], [0.41, 8.129, 16.534], [1.283, 2.628, 16.14], [5.436, 9.841, 14.187], [0.014, 7.36, 19.73], [0.969, 2.041, 17.863], [5.421, 1.071, 12.889], [5.21, 7.28, 19.663], [3.846, 4.262, 17.667], [3.288, 3.19, 19.26], [3.831, 10.422, 14.977], [1.694, 8.795, 15.251], [2.734, 9.039, 21.568]]}, "run_times": ["melt and quench of 2 cells with the learned potential PET-MAD, 64 runs (168 atoms): 2,813 to 6,024 s each on 4 vCPUs (AMD EPYC, Intel Xeon).", "r²SCAN relaxation, 128 runs (168 atoms): 122 to 810 s each on 16 vCPUs (AMD EPYC, Intel Xeon).", "HSE06 single point, 4 runs (168 atoms): 427 to 714 s each on 16 vCPUs (AMD EPYC, Intel Xeon)."]}